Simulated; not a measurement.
{"formula": "CsTlPuO4", "space_group": "Imma", "property": "effective masses", "method": {"name": "r²SCAN without spin–orbit coupling or phonons, as the bare bands' conductivity masses, averaged over each edge's carriers at 300 K", "program": "The DFT code and BoltzTraP2 26.3.1"}, "notes": ["A carrier's mass is the harmonic mean over directions.", "The distance to the next band is the least at one k-point, among the states within 0.1 eV of the edge.", "The moments are held in their order, which a real crystal may have lost at 300 K. Another order, even of nearly the same energy, can halve or double a heavy mass.", "Values are capped at 50 mₑ. A heavier mass is only rough, and the interpolation's noise can make it far too light.", "In reality an actinide's 5f bands are much changed by spin–orbit coupling and by correlation, which are left out, so the figures for any edge that is made of them are only a rough guide.", "The remaining notes are on the crystal's structure and ground state.", "A partly filled 5f shell has several states in r²SCAN, and a calculation can end in one that is up to 0.1 eV per atom above the lowest, with another gap and another ranking of the magnetic orders.", "r²SCAN puts the filled 5f levels of plutonium too high and the empty ones too low, so the real gap may be much wider than r²SCAN's, as it was by 1.5 to 2 eV in our tests of three dioxides.", "r²SCAN can choose the wrong magnetic order, or give one to a crystal that really has none."], "caution": "Some of these results are doubtful; see the notes after them.", "values": {"electron_mass_mₑ": 4.2, "electron_masses_by_direction_mₑ": {"along a": 1.4, "along c": "over 50", "along b": "over 50"}, "electron_density_of_states_mass_mₑ": 9.3, "effective_density_of_conduction_states_at_300_K_per_cm3": 7.1e+20, "distance_to_the_next_conduction_band_of_its_spin_eV": 0.0, "hole_mass_mₑ": 4.8, "hole_masses_by_direction_mₑ": {"along a": 1.7, "along c": "over 50", "along b": "over 50"}, "hole_density_of_states_mass_mₑ": 9.6, "effective_density_of_valence_states_at_300_K_per_cm3": 7.4e+20, "distance_to_the_next_valence_band_of_its_spin_eV": 0.03}, "structure": {"cell": {"a": 6.917, "b": 7.505, "c": 11.592}, "sites": [["Cs", "4e", 0, 0.25, 0.6212], ["Tl", "4a", 0, 0, 0], ["Pu", "4c", 0.25, 0.25, 0.25], ["O", "8h", 0, 0.0699, 0.2364], ["O", "8i", 0.2344, 0.25, 0.4112]], "relaxed_in": "r²SCAN", "starting_structure": "a calculated one from the Alexandria database"}, "ground_state": {"method": "r²SCAN", "program": "dft", "energy_above_hull_meV_per_atom": 70, "magnetic_order": "antiferromagnetic", "kind_of_order_is_decided_in_this_method": false}, "notes_on_the_results": {"notes": ["Electrons: 1.41 mₑ along a, 110 along c and 250 along b, with a harmonic mean of 4.16. Their density-of-states mass, with all bands and valleys, is 9.31 mₑ. At the edge's own wavevector, the next band of its spin lies 0.03 eV higher. Among the states within 0.1 eV of the edge, that vertical distance falls to zero.", "Holes: 1.66 mₑ along a, 64 along c and 150 along b, with a harmonic mean of 4.80. Their density-of-states mass, with all bands and valleys, is 9.58 mₑ. At the edge's own wavevector, the next band of its spin lies 0.22 eV lower. Among the states within 0.1 eV of the edge, that vertical distance falls to about 0.03 eV.", "The gap of these bands, 0.84 eV, is well under HSE06's, 2.38, so their edges may be other states than the real ones, or have other shapes.", "The magnetic cell is twice as large as the crystal's primitive cell. That folds the bands, so the next band can be the same one, brought from another wavevector.", "The remaining notes are on the crystal's structure and ground state.", "The ground state's moments on plutonium are the spins alone, without the orbital moments that spin–orbit coupling brings. The real moments on plutonium, and their order, may be quite different, or they may vanish.", "The magnetic order is undecided, since the lowest states are too close to rank with confidence.", "In its magnetic order, a distortion strains the crystal by up to 0.3%, which is averaged out in the structure that is given."], "on_the_method": {"known_error": "We have no test on magnets or on bands as narrow as its electrons' and holes', whose masses depend strongly on the functional, and whose real carriers often hop as small polarons."}}, "run_times": {"this_property": ["r²SCAN single point with band energies, 6 runs (28 atoms, 64 k-points, spin-polarised): from 90 s (bands at 2 k-points) to 15 min (bands at 247 k-points) on 16 vCPUs, summing to 32 min.", "BoltzTraP2, band interpolation and Boltzmann transport (28 atoms, 10 bands, 503 irreducible k-points): 4 s on 4 vCPUs (AMD EPYC).", "Together these used 8.4 vCPU-hours."]}}